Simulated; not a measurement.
{"material": "amorphous Hf₇₇Nb₂₃ oxide", "family": "amorphous high-κ oxides", "design": {"base": "Hf", "second": "Nb", "second_percent": 23, "third": null, "third_percent": 0, "fourth": null, "fourth_percent": 0, "nitrogen": 0}, "nominal_atomic_percent": {"Hf": 24.72, "Nb": 7.38, "O": 67.9}, "method": "One cell of this glass, which learned potentials quenched from the melt and DFT then relaxed. One cell's values scatter about the glass's. Springs kept the hot anions from pairing. So fast a quench leaves more disorder than a real glass has, and the composition may really crystallise or unmix. VASP then calculated the cells in r²SCAN+rVV10 at one k-point, without spin. A cell counts as relaxed if no force is over 0.15 eV/Å. A learned potential proposes how the ions follow a strain or a field, and directions in which it slides are pinned. That can leave one cell's modulus a fifth too high. The moduli are Voigt's averages, an upper bound. Neighbours are counted within 1.32 times the cation's usual distance to its three nearest anions, and their means are over the cations. The mean bond length averages each kind of bond's median. The formation energy is from the elements' crystals and molecules, whose runs had their own cutoff and k-meshes, with no correction. The electrons' responses are plain r²SCAN's. The spectrum is of independent electrons on a finer mesh, with the empty bands raised by HSE06's shift. Tauc's line is fitted where α is 30,000 to 200,000 per cm, and no gap is given where it ends well below the cells' lowest transitions. The index is at 633 nm, from ε∞ in a finite field, with that spectrum's dispersion.", "check_against_measurements": {"summary": "Against measurements on dense films and bulk glasses of oxides and oxynitrides, this method's mean error, and its root-mean-square error in a change, were: density 1% low and 5% (45 cases); Young's modulus 18% low and 21% (29 cases); index 1% high and 3% (34 cases); dielectric constant κ 3% low and 37% (76 cases); Tauc gap 13% low and 23% (31 cases, and 1 with no value). Over amorphous materials of all sorts, they were 1% high and 2% for 50 bond lengths, and 1% high and 13% for 53 coordination numbers. No formation energy or thermal conductivity was compared.", "properties": {"density": {"bar": "met", "least_change_taken_as_resolved": "12%"}, "Young's modulus": {"bar": "missed, with an error in a change of 21% (23% among films), against a bar of 11% and 64% for predicting no change", "least_change_taken_as_resolved": "26%"}, "refractive index": {"bar": "missed, with an error in a change of 4.1% among films, against a bar of 3.5% and 19% for predicting no change", "least_change_taken_as_resolved": "7%"}, "dielectric constant κ": {"bar": "missed, with an error in a change of 37% (45% among films), against a bar of 15% and 90% for predicting no change", "least_change_taken_as_resolved": "57%"}, "Tauc gap": {"bar": "missed, with an error in a change of 23%, against a bar of 9% and 39% for predicting no change", "least_change_taken_as_resolved": "26%"}, "mean bond length": {"bar": "missed, with an error in a change of 2.7% among films, against a bar of 2% and 22% for predicting no change", "least_change_taken_as_resolved": "4%"}, "mean coordination number": {"bar": "missed, with an error in a change of 13% (15% among films), against a bar of 10% and 69% for predicting no change", "least_change_taken_as_resolved": "17%"}}}, "atoms_in_the_cell": {"Hf": 25, "Nb": 8, "O": 70}, "density_g_per_cm3": 8.166, "youngs_modulus_gpa": 133.213, "mean_coordination": 6.485, "mean_bond_length_angstrom": 2.09, "formation_energy_ev_per_atom": -3.486, "static_dielectric_constant": 19.313, "refractive_index": 2.141, "tauc_gap_ev": 4.376, "bulk_modulus_gpa": 117.37, "shear_modulus_gpa": 50.812, "electronic_dielectric_constant": 4.421, "hse06_gap_between_levels_at_gamma_ev": 4.35, "failures": [], "structure_from_the_learned_potential": {"cubic_cell_side_angstrom": 10.902, "positions_angstrom": {"Hf": [[0.487, 3.297, 0.403], [9.184, 2.869, 4.821], [4.312, 2.397, 10.161], [3.474, 6.951, 5.157], [2.153, 10.623, 10.299], [5.087, 5.623, 9.313], [4.278, 3.761, 4.913], [10.373, 8.944, 9.792], [0.892, 4.788, 3.375], [1.033, 9.845, 7.035], [10.646, 0.42, 1.81], [4.202, 0.58, 7.366], [3.604, 10.508, 4.228], [0.734, 8.103, 3.697], [7.434, 6.03, 6.678], [6.589, 8.951, 8.67], [7.0, 2.914, 7.083], [0.265, 6.528, 0.907], [3.534, 8.043, 1.804], [7.621, 7.597, 0.329], [6.092, 2.343, 2.898], [5.226, 10.516, 0.803], [9.931, 1.502, 8.103], [10.245, 4.604, 8.456], [9.665, 10.467, 4.812]], "Nb": [[1.894, 7.325, 8.39], [6.596, 9.104, 5.556], [3.865, 4.784, 1.517], [2.278, 3.796, 7.331], [8.356, 4.313, 1.68], [6.216, 6.408, 3.565], [7.919, 1.225, 0.28], [2.694, 1.945, 2.138]], "O": [[3.294, 2.529, 6.29], [1.582, 7.939, 1.786], [2.664, 10.731, 6.09], [6.579, 0.636, 2.006], [8.451, 8.68, 9.47], [3.556, 0.84, 0.547], [1.017, 7.471, 10.13], [4.535, 2.747, 1.563], [0.044, 8.975, 5.42], [2.28, 9.369, 8.685], [4.072, 6.415, 3.024], [3.559, 9.284, 0.186], [1.206, 1.308, 0.6], [10.491, 9.711, 3.076], [8.674, 3.286, 8.253], [10.654, 0.416, 6.431], [5.219, 10.552, 5.593], [4.167, 1.552, 3.63], [3.627, 6.756, 8.683], [10.646, 6.569, 2.942], [1.209, 5.521, 7.949], [3.439, 3.914, 8.775], [6.393, 7.476, 2.011], [6.203, 7.674, 7.12], [10.784, 5.089, 10.315], [7.466, 7.183, 4.94], [7.849, 5.526, 3.02], [6.471, 9.31, 10.824], [2.72, 8.646, 3.975], [0.146, 10.761, 8.844], [8.894, 10.705, 0.992], [5.445, 2.055, 8.035], [0.072, 8.253, 7.962], [5.025, 10.122, 8.457], [1.862, 5.295, 1.518], [3.028, 5.014, 6.082], [9.547, 2.24, 0.942], [10.694, 4.054, 4.786], [5.96, 1.178, 10.499], [6.408, 7.039, 9.664], [5.158, 8.076, 4.616], [10.27, 4.555, 1.751], [1.721, 6.336, 4.386], [7.823, 9.848, 4.39], [5.494, 4.475, 2.909], [7.14, 2.985, 0.993], [7.506, 9.814, 7.048], [7.944, 5.553, 0.378], [2.65, 3.331, 0.399], [2.953, 3.874, 3.332], [0.971, 2.782, 2.471], [5.236, 5.592, 5.224], [9.616, 7.769, 0.578], [9.927, 1.218, 3.74], [9.034, 6.032, 7.779], [6.204, 4.778, 7.808], [4.088, 6.402, 0.521], [7.988, 2.998, 3.282], [2.376, 7.909, 6.582], [5.948, 2.695, 5.142], [0.505, 9.918, 0.383], [10.858, 2.676, 9.504], [7.955, 4.284, 5.796], [4.543, 9.731, 2.548], [8.497, 1.662, 6.317], [2.039, 0.344, 2.963], [0.465, 3.148, 7.229], [8.477, 0.92, 9.433], [3.007, 1.182, 8.95], [5.067, 4.265, 10.736]]}}, "structure_relaxed_by_dft": {"cubic_cell_side_angstrom": 10.875, "positions_angstrom": {"Hf": [[0.501, 3.314, 0.382], [9.162, 2.871, 4.832], [4.326, 2.389, 10.118], [3.455, 6.917, 5.164], [2.148, 10.607, 10.268], [5.073, 5.619, 9.305], [4.259, 3.719, 4.897], [10.35, 8.948, 9.798], [0.891, 4.772, 3.359], [1.02, 9.806, 7.006], [10.663, 0.461, 1.853], [4.18, 0.593, 7.338], [3.594, 10.477, 4.218], [0.73, 8.072, 3.699], [7.39, 6.016, 6.637], [6.595, 8.95, 8.646], [6.976, 2.913, 7.094], [0.24, 6.518, 0.917], [3.535, 8.023, 1.821], [7.595, 7.59, 0.332], [6.087, 2.322, 2.897], [5.212, 10.487, 0.8], [9.93, 1.506, 8.074], [10.204, 4.612, 8.422], [9.623, 10.43, 4.803]], "Nb": [[1.891, 7.324, 8.391], [6.57, 9.089, 5.53], [3.862, 4.757, 1.504], [2.242, 3.779, 7.326], [8.348, 4.273, 1.651], [6.2, 6.381, 3.542], [7.911, 1.204, 0.279], [2.699, 1.942, 2.119]], "O": [[3.273, 2.508, 6.29], [1.582, 7.899, 1.797], [2.648, 10.699, 6.07], [6.583, 0.625, 2.002], [8.438, 8.652, 9.45], [3.551, 0.839, 0.535], [1.021, 7.453, 10.119], [4.542, 2.716, 1.549], [0.009, 8.933, 5.421], [2.297, 9.336, 8.655], [4.049, 6.376, 3.026], [3.557, 9.256, 0.198], [1.215, 1.321, 0.579], [10.498, 9.708, 3.087], [8.648, 3.273, 8.263], [10.622, 0.41, 6.408], [5.202, 10.551, 5.579], [4.152, 1.569, 3.643], [3.626, 6.724, 8.602], [10.601, 6.547, 2.946], [1.208, 5.489, 7.93], [3.425, 3.91, 8.758], [6.308, 7.462, 1.98], [6.19, 7.677, 7.088], [10.721, 5.092, 10.286], [7.447, 7.165, 4.902], [7.807, 5.507, 2.993], [6.486, 9.309, 10.794], [2.72, 8.621, 3.966], [0.188, 10.747, 8.83], [8.916, 10.692, 1.016], [5.407, 2.07, 8.058], [0.063, 8.239, 7.968], [5.028, 10.128, 8.445], [1.84, 5.269, 1.494], [3.013, 4.969, 6.051], [9.517, 2.283, 0.917], [10.676, 4.049, 4.774], [5.957, 1.166, 10.479], [6.385, 7.045, 9.637], [5.126, 8.061, 4.618], [10.26, 4.553, 1.744], [1.715, 6.316, 4.373], [7.79, 9.795, 4.328], [5.472, 4.434, 2.903], [7.119, 2.96, 0.982], [7.523, 9.798, 7.007], [7.915, 5.533, 0.375], [2.664, 3.327, 0.409], [2.933, 3.842, 3.298], [0.941, 2.74, 2.45], [5.239, 5.563, 5.217], [9.584, 7.775, 0.595], [9.886, 1.22, 3.738], [8.993, 6.029, 7.74], [6.19, 4.772, 7.802], [4.071, 6.377, 0.504], [7.971, 3.009, 3.279], [2.326, 7.887, 6.556], [5.939, 2.672, 5.174], [0.531, 9.899, 0.409], [0.005, 2.689, 9.455], [7.937, 4.266, 5.789], [4.544, 9.719, 2.555], [8.474, 1.659, 6.319], [2.033, 0.331, 2.935], [0.414, 3.129, 7.163], [8.474, 0.892, 9.402], [2.99, 1.184, 8.92], [5.079, 4.243, 10.716]]}}, "run_times": ["melt and quench on the learned potential PET-MAD-S 1.6 (with VASP's single points, to correct its pressure), 6 runs (96 to 103 atoms): 5,069 to 9,821 s each on 4 vCPUs (AMD EPYC).", "r²SCAN+rVV10 relaxation in VASP, 6 runs (96 to 103 atoms): 296 to 638 s each on 16 vCPUs (AMD EPYC, Intel Xeon).", "r²SCAN response to a field in VASP, 4 runs (96 to 103 atoms): 1,097 to 3,653 s each on 16 vCPUs (AMD EPYC, Intel Xeon).", "r²SCAN+rVV10 force constants in VASP, 4 runs (96 to 103 atoms): 542 to 704 s each on 16 vCPUs (AMD EPYC, Intel Xeon).", "r²SCAN+rVV10 elastic constants in VASP, 6 runs (96 to 103 atoms): 696 to 3,029 s each on 16 vCPUs (AMD EPYC, Intel Xeon).", "HSE06 levels in VASP, 4 runs (96 to 103 atoms): 191 to 381 s each on 16 vCPUs (AMD EPYC, Intel Xeon).", "r²SCAN optical spectrum in VASP, 4 runs (96 to 103 atoms): 609 to 1,246 s each on 16 vCPUs (AMD EPYC, Intel Xeon)."]}